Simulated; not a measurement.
{"formula": "Ir2ZnIn4", "space_group": "R-3m", "property": "Bader charges", "method": {"name": "r²SCAN, with Bader's analysis of the density", "program": "our DFT code", "known_error": "In our tests on over 100 crystals, our DFT code's and VASP's mean charges of an element differed by 0.01 e in the median, and by about 0.3 e at most, in perchlorates, where our DFT code's match a calculation with all the electrons."}, "notes": ["Sites are numbered by element in the order of the structure's list, and are given only where an element's atoms differ by 0.05 e or more.", "A Bader charge is not an oxidation state: in a salt it's usually smaller, and in an alloy it also counts how the atoms share the space.", "Our own script averages the atoms' charges, and gives any maximum of the density on a bond between two like atoms of a non-metal or metalloid to those atoms.", "Electrons between the atoms, as in an electride, count as an atom's unless the density has a maximum there.", "The values leave out spin–orbit coupling."], "values": {"mean_charges_e": {"Ir": -1.35, "Zn": 0.23, "In": 0.62}, "charges_of_unlike_sites_e": {"In1": 0.64, "In2": 0.59}, "mean_basin_volumes_Å3": {"Ir": 25.2, "Zn": 18.7, "In": 20.7}}, "structure": {"cell": {"a": 4.471, "c": 26.351}, "sites": [["Ir", "6c", 0, 0, 0.0934], ["Zn", "3a", 0, 0, 0], ["In", "6c", 0, 0, 0.1995], ["In", "6c", 0, 0, 0.3973]], "relaxed_in": "r²SCAN", "starting_structure": "a calculated one from the Alexandria database"}, "ground_state": {"method": "r²SCAN", "program": "our DFT code", "energy_above_hull_meV_per_atom": 74, "magnetic_order": "none"}, "run_times": {"this_property": ["Our DFT code, r²SCAN single point with Bader charges (7 atoms, 722 k-points): 21 s on 4 vCPUs (AMD EPYC)."]}}